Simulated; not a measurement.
{"reaction": "GeH3(OMe) → GeH2(OMe) + H", "what": "Loss of H from methoxygermane as a radical, in the gas", "ligands": {"OMe": "methoxo"}, "about": "Each species is calculated as one uncharged molecule in vacuum, in its lowest form found, whatever its form in a real solid, liquid or vapour. Molecules are chosen to fill series, and some have never been made.", "series": ["Loss of H from MH3(OMe) as a radical, in the gas", "Loss of X from Ge(OMe)X3 as a radical, in the gas", "Loss of H from GeH3Z as a radical, in the gas"], "method": {"program": "The DFT code, in Gaussian basis sets, with all electrons and scalar relativity (X2C).", "structures": "Shapes, conformers and spins were searched with the learned potential OrbMol-v2. The lowest few of each spin were then relaxed in PBE0-D3(BJ), which also gave the harmonic vibrations. That used x2c-TZVPPall on C and H, and the energies' basis on other atoms.", "energies": "Single points on those structures, each with a search for lower electronic states, in x2c-TZVPPall (quadruple zeta from K on) with added diffuse functions, and with no counterpoise correction. Open shells are unrestricted, and so is a singlet where that lowers it. Each species has the spin that is lowest in ωB97M-V, which is the main method. ωB97M(2) is a double hybrid.", "CCSD(T)": "On restricted Hartree–Fock orbitals, in x2c-TZVPPall, plus MP2's change on going to x2c-QZVPPall with added diffuse functions. Hf to Hg instead have cc-pwCVTZ-PP and cc-pwCVQZ-PP, with core potentials. The valence is correlated, with any shells just under it, and the rest is frozen. It isn't extrapolated to a complete basis.", "thermal_terms": "An ideal gas at 1 bar, of rigid rotors with PBE0-D3(BJ)'s unscaled harmonic vibrations. The entropy of modes under about 100 cm⁻¹ is damped by Grimme's formula. Only one conformer counts, so entropies and free energies of floppy molecules are rough. All the methods share these terms, and the spin–orbit shift.", "charges_and_bond_orders": "Intrinsic charges and spin populations come from the DFT code's own form of intrinsic atomic orbitals, and bond orders are Wiberg–Mayer indices in similar orbitals.", "spin_orbit_coupling": "Only degenerate radicals' first-order lowering is counted, from their PBE0 orbitals, or for a free atom from the DFT code's built-in PBE atom."}, "check_against_measurements": "On 36 measured main-group bond enthalpies (nearly all to H, halogens or alkyls, and none of them to Ga or In), ωB97M-V is off by a mean of 10 kJ/mol (3.1%), and passes the marks that were set beforehand. Its changes between like molecules are 18% off, and 40 of the 40 clear ones have the right sign. The other methods' mean errors are PBE0-D3(BJ) 4.7% on 39, r²SCAN-D4 5.4% on 39, ωB97M(2) 3.3%, CCSD(T) 3.3% on 38. Cases that the two ωB97M functionals were probably fitted to don't count for those.", "check_of_the_search": "Of 139 random reactions that were searched again, with 2.5 times the effort and other random starts, 0 of 263 species and 2 of 32 saddles came out over 4 kJ/mol lower. The largest fall in a barrier was 41 kJ/mol (13%). The reaction enthalpies moved by a mean of 0.1 kJ/mol (0.04%). That leaves out 1 whose repeat hadn't ended.", "products_less_reactants": {"enthalpy_at_298_K_kJ_per_mol": {"ωB97M-V": 343.0, "PBE0-D3(BJ)": 332.5, "r²SCAN-D4": 332.7, "ωB97M(2)": 349.0, "CCSD(T)": 352.0}, "agreement": "The 5 values agree on its sign. They span 20 kJ/mol, or 6% of ωB97M-V's.", "its_parts_kJ_per_mol": {"ωB97M-V electronic energy": 361.6, "spin–orbit shift": 0.0, "PBE0-D3(BJ) zero-point energy": -24.3, "heating to 298 K": 5.7}, "PBE0-D3(BJ)_entropy_at_298_K_J_per_mol_K": 123, "ωB97M-V_Gibbs_energy_at_1_bar_kJ_per_mol": {"298 K": 306, "500 K": 281, "700 K": 255}, "D3(BJ)_dispersion's_part_of_PBE0's_value_kJ_per_mol": 1.2}, "the_broken_bond_in_PBE0-D3(BJ)": {"ligand": "H", "distances_Å": {"Ge–H": 1.533}, "bond_order": 0.93, "relaxed_force_constant_N_per_m": 264, "ligand's_intrinsic_charge_e": -0.12, "ligand's_Bader_charge_e": -0.35, "electronic_energy_to_part_the_unrelaxed_fragments_kJ_per_mol": 353, "their_relaxation_afterwards_kJ_per_mol": {"the rest": -2, "the ligand": 0}}, "ceilings_on_the_rate": {"method": "A rough ceiling, as no path was searched: the equilibrium constant, times the rate at which the two products would rejoin if every collision of hard spheres 5 Å across did so, and at most kT/h. A barrier to rejoining, a change of spin or the need to line up makes the real rate lower, perhaps by powers of ten. It's the forward rate alone, in the high-pressure limit, so a small molecule at a reactor's pressure can be far slower, and a surface far faster. The rates aren't checked against measurements, and an error of 10 kJ/mol changes one 8-fold at 300 °C. The methods share their entropies, whose error can be tenfold too, and isn't in the spread.", "200 °C": {"log10_of_the_rate_per_s": {"ωB97M-V": -20.8, "PBE0-D3(BJ)": -19.6, "r²SCAN-D4": -19.7, "ωB97M(2)": -21.5, "CCSD(T)": -21.8}, "spread_across_methods_in_powers_of_ten": 2.2, "in_ωB97M-V": {"set_by": "the products' parting", "ΔH_kJ_per_mol": 345, "log10_of_the_prefactor_of_exp(−ΔH/RT)_per_s": 17.3}}, "300 °C": {"log10_of_the_rate_per_s": {"ωB97M-V": -14.2, "PBE0-D3(BJ)": -13.2, "r²SCAN-D4": -13.3, "ωB97M(2)": -14.7, "CCSD(T)": -15.0}, "spread_across_methods_in_powers_of_ten": 1.8, "in_ωB97M-V": {"set_by": "the products' parting", "ΔH_kJ_per_mol": 346, "log10_of_the_prefactor_of_exp(−ΔH/RT)_per_s": 17.4}}, "400 °C": {"log10_of_the_rate_per_s": {"ωB97M-V": -9.5, "PBE0-D3(BJ)": -8.7, "r²SCAN-D4": -8.7, "ωB97M(2)": -10.0, "CCSD(T)": -10.2}, "spread_across_methods_in_powers_of_ten": 1.5, "in_ωB97M-V": {"set_by": "the products' parting", "ΔH_kJ_per_mol": 347, "log10_of_the_prefactor_of_exp(−ΔH/RT)_per_s": 17.4}}}, "species": [{"species": "GeH3(OMe)", "name": "methoxygermane", "formula": "CH6GeO", "spin": "singlet", "starts_relaxed": {"by the learned potential": 16, "by DFT, until clearly higher": 1}, "in_PBE0-D3(BJ)": {"bonds_to_the_centre": [{"ligand": "H", "count": 1, "distances_Å": {"Ge–H": 1.521}, "bond_order": 0.96, "relaxed_force_constant_N_per_m": 279, "ligand's_intrinsic_charge_e": -0.08}, {"ligand": "H", "count": 2, "distances_Å": {"Ge–H": 1.533}, "bond_order": 0.93, "relaxed_force_constant_N_per_m": 264, "ligand's_intrinsic_charge_e": -0.12}, {"ligand": "OMe", "count": 1, "distances_Å": {"Ge–O": 1.776}, "bond_order": 0.79, "relaxed_force_constant_N_per_m": 381, "ligand's_intrinsic_charge_e": -0.44}], "angles_degrees": {"H–Ge–H": [110, 112], "H–Ge–O": [105, 108, 109]}, "centre's_charge_e": {"intrinsic": 0.75, "Bader": 1.68}, "dipole_moment_D": 1.16, "highest_filled_level_eV": -7.77, "orbital_gap_eV": 7.54, "zero_point_energy_kJ_per_mol": 170.7, "entropy_at_298_K_J_per_mol_K": 308, "strongest_harmonic_infrared_bands_[cm⁻¹,km/mol]": [[666, 69], [850, 149], [1127, 154], [2130, 221], [2190, 98]], "atoms_Å": "Ge 0.000 0.000 0.000; H -1.181 -0.882 0.375; H 1.209 -0.237 0.912; H 0.412 -0.166 -1.467; C 0.330 2.701 -0.035; O -0.577 1.663 0.238; H 1.226 2.644 0.596; H 0.650 2.705 -1.085; H -0.170 3.650 0.170"}}, {"species": "GeH2(OMe)", "name": "dihydrido(methoxo)germanium", "formula": "CH5GeO", "spin": "doublet", "⟨S²⟩_in_ωB97M-V": 0.752, "starts_relaxed": {"by the learned potential": 24, "by DFT, until clearly higher": 3}, "in_PBE0-D3(BJ)": {"bonds_to_the_centre": [{"ligand": "H", "count": 1, "distances_Å": {"Ge–H": 1.551}, "bond_order": 0.93, "relaxed_force_constant_N_per_m": 235, "ligand's_intrinsic_charge_e": -0.1}, {"ligand": "H", "count": 1, "distances_Å": {"Ge–H": 1.539}, "bond_order": 0.96, "relaxed_force_constant_N_per_m": 250, "ligand's_intrinsic_charge_e": -0.07}, {"ligand": "OMe", "count": 1, "distances_Å": {"Ge–O": 1.777}, "bond_order": 0.9, "relaxed_force_constant_N_per_m": 373, "ligand's_intrinsic_charge_e": -0.39}], "angles_degrees": {"H–Ge–H": [113], "H–Ge–O": [104, 107]}, "centre's_charge_e": {"intrinsic": 0.57, "Bader": 1.26}, "centre's_intrinsic_spin_population": 0.78, "dipole_moment_D": 1.05, "highest_filled_level_eV": -6.06, "orbital_gap_eV": 3.3, "zero_point_energy_kJ_per_mol": 146.4, "entropy_at_298_K_J_per_mol_K": 316, "strongest_harmonic_infrared_bands_[cm⁻¹,km/mol]": [[817, 64], [1119, 174], [2001, 104], [2086, 164], [3002, 67]], "atoms_Å": "Ge 0.000 0.000 0.000; H -0.682 -1.393 -0.021; H -0.999 1.144 0.252; C 1.260 -0.704 -2.350; O 0.589 0.314 -1.647; H 1.258 -0.439 -3.410; H 0.769 -1.678 -2.239; H 2.301 -0.799 -2.023"}}, {"species": "H", "name": "hydrogen atom", "formula": "H", "smiles": "[H]", "spin": "doublet", "⟨S²⟩_in_ωB97M-V": 0.75}], "run_times": ["search over shapes, conformers and spins, with the learned potential OrbMol-v2, 2 runs (8 to 9 atoms): 29 to 36 s each on 4 vCPUs (AMD EPYC).", "PBE0-D3(BJ) relaxations and vibrations, in the DFT code, 3 runs (1 to 9 atoms): 4 to 139 s each on 4 vCPUs (AMD EPYC, Intel Xeon).", "single points in four functionals, with PBE0's charges and bond orders, in the DFT code, 3 runs (1 to 9 atoms): 7 to 53 s each on 4 vCPUs (AMD EPYC, Intel Xeon).", "CCSD(T) in a triple-zeta basis, and MP2 in a quadruple-zeta one, in the DFT code, 2 runs (8 to 9 atoms): 23 to 40 s each on 8 vCPUs (AMD EPYC).", "CCSD(T) in a triple-zeta basis, and MP2 in a quadruple-zeta one, in the DFT code (1 atoms): 2 s on 4 vCPUs (AMD EPYC).", "PBE0-D3(BJ) single points of the two unrelaxed fragments, in the DFT code (8 atoms): 5 s on 4 vCPUs (AMD EPYC)."]}